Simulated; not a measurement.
{"formula": "RbSr4(BO3)3", "space_group": "Ama2", "property": "orbital make-up of the electronic states", "method": {"name": "r²SCAN, with Löwdin's projections of the states", "program": "our DFT code", "known_error": "In our tests on 61 crystals, our DFT code and VASP agreed within 0.05 eV on a centre and 1 point on a share nine times in ten, but another choice of orbitals often changes a share by 10 to 60% of itself, and typically moves a centre by 0.1 eV, or by 0.3 for an early metal's d and 0.7 for a metal's p."}, "notes": ["Our DFT code projects the states on free atoms' orbitals, made orthogonal by Löwdin's method, and our own script averages over energy, so counts and shares are approximate.", "A shell's centre is the mean energy of the middle 80% of its filled states, over all its element's atoms, and its marks are the means around their 10% and 90% points. Its count includes its share of the bonds, so a formally empty shell has one too.", "What a shell has below the lowest energy that is counted, as in the 2s bands of N, O and F, is left out, so its count can be short.", "Energies are from the valence-band top, and states are counted down to −12 eV, or −17 for Rb 4p. A shell may have gaps between its marks, so its centre is a mean and needn't be a level. Weight in a distant band can pull a mark far out, and the centre too.", "The shares of the highest filled and the lowest empty state are means over any states that are degenerate with them. Those within 0.3 eV can differ, since a flatter band nearby can outweigh that state.", "The empty d shell of Sr is projected on for the shares, and not for the counts.", "The d shell of Sr is wide enough to take in part of the neighbours' states, so its weight in the filled states can be too high.", "These states are calculated without spin–orbit coupling, which would split Rb 4p.", "The remaining notes are on the crystal's structure and ground state.", "The gap in r²SCAN is typically 20 to 30% too narrow, by our tests."], "caution": "Some of these results are doubtful; see the notes after them.", "structure": {"cell": {"a": 11.034, "b": 12.09, "c": 6.912}, "sites": [["Rb", "4b", 0.25, 0.0832, -0.0013], ["Sr", "4a", 0, 0, 0.4664], ["Sr", "4b", 0.25, 0.353, 0.2449], ["Sr", "8c", 0.0297, 0.2855, 0.6132], ["B", "4a", 0, 0, 0.8976], ["B", "4b", 0.25, 0.1248, 0.4373], ["B", "4b", 0.25, 0.3297, 0.8254], ["O", "4a", 0, 0, 0.0962], ["O", "4b", 0.25, 0.0421, 0.5715], ["O", "4b", 0.25, 0.3505, 0.6303], ["O", "8c", 0.0254, 0.4031, 0.2977], ["O", "8c", 0.1416, 0.1677, 0.3619], ["O", "8c", 0.1416, 0.3143, 0.9259]], "relaxed_in": "r²SCAN", "starting_structure": "a calculated one from the Materials Cloud three-dimensional crystals database, as copied in the data set Massive Atomic Diversity"}, "values": {"filled_shells": {"Rb 4p": {"electrons_per_atom": 5.9, "centre_eV": -9.83, "lower_mark_eV": -10.0, "upper_mark_eV": -9.6}, "B 2p": {"electrons_per_atom": 1.1, "centre_eV": -3.88, "lower_mark_eV": -4.5, "upper_mark_eV": -3.1}, "O 2p": {"electrons_per_atom": 5.1, "centre_eV": -2.25, "lower_mark_eV": -4.9, "upper_mark_eV": -0.6}}, "shares_within_0.3_eV_of_the_valence_band_top_percent": {"O 2p": 94, "Sr 4d": 4, "the rest": 1}, "shares_within_0.3_eV_of_the_conduction_band_bottom_percent": {"Sr 4d": 19, "O 2p": 3, "B 2p": 1, "the rest": 77}, "shares_of_the_highest_filled_state_percent": {"O 2p": 96, "Sr 4d": 3, "the rest": 1}, "shares_of_the_lowest_empty_state_percent": {"Sr 4d": 17, "O 2p": 1, "B 2p": 1, "the rest": 81}}, "ground_state": {"method": "r²SCAN", "program": "our DFT code", "energy_above_hull_meV_per_atom": 0, "magnetic_order": "none"}, "notes_on_the_results": {"notes": ["The highest energy at which Rb 4p holds most of the states is −9.63 eV, and the next band begins 3.75 eV above that.", "The rest of the states lies in shells that aren't named, such as most elements' outer s, or in no orbital, as between the atoms. At the conduction-band bottom it is so large that the named shells are a poor description. Most metals' empty p shells aren't projected on, so their neighbours' counts and shares take in part of that weight."]}, "run_times": {"this_property": ["Our DFT code, r²SCAN single point with density of states, 2 runs (34 atoms, 48 k-points, 405-point k-mesh for the density of states): 99 s to 1.9 min each on 16 vCPUs (AMD EPYC).", "Of these, the runs added for the analysis of the shells (methods run: r²SCAN) used 26 vCPU-minutes.", "Of these, the runs added for the analysis of the band edges (methods run: r²SCAN) used 30 vCPU-minutes.", "A calculation may also rest on runs that weren't added for it."]}}